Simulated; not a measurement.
{"material": "amorphous Si₆₂H₃₈ at 1.868 g/cm³", "family": "covalent amorphous films", "design": {"base": "Si", "second": "H", "second_percent": 38, "third": null, "third_percent": 0, "fourth": null, "fourth_percent": 0, "packing": 88}, "nominal_atomic_percent": {"H": 38.0, "Si": 62.0}, "method": "One cell of this glass, which learned potentials quenched from the melt and DFT then relaxed. One cell's values scatter about the glass's. Springs hindered gas molecules from forming while it was hot, and where there is Si they also hinder any O from bonding to C or H. The density is an input. So fast a quench leaves far more dangling bonds than a real film has, and the composition may really crystallise or unmix. VASP then calculated the cells in r²SCAN+rVV10 at one k-point, without spin. A cell counts as relaxed if no force is over 0.15 eV/Å. A learned potential proposes how the ions follow a strain or a field, and directions in which it slides are pinned. That can leave one cell's modulus a fifth too high. The moduli are Voigt's averages, an upper bound. Neighbours are counted within 0.4 Å of the sum of their covalent radii but not across four-membered rings, and their means are over the atoms other than hydrogen. The mean bond length averages each kind of bond's median, and leaves out bonds to hydrogen. The formation energy is from the elements' crystals and molecules, whose runs had their own cutoff and k-meshes, with no correction. The electrons' responses are plain r²SCAN's. The spectrum is of independent electrons on a finer mesh, with the empty bands raised by HSE06's shift. The index is at 633 nm, from ε∞ in a finite field, with that spectrum's dispersion. A defect's absorption can pull a cell's index below √ε∞.", "check_against_measurements": {"summary": "Against measurements on deposited films, at their measured densities, this method's mean error, and its root-mean-square error in a change, were: Young's modulus 15% high and 31% (9 cases, and 4 with no value); index 31% high and 76% (10 cases, and 7 with no value); dielectric constant κ 4% low and 23% (13 cases, and 1 with no value). Over amorphous materials of all sorts, they were 1% high and 2% for 50 bond lengths, and 1% high and 13% for 53 coordination numbers. The index did no better than predicting no change. No formation energy or thermal conductivity was compared.", "properties": {"Young's modulus": {"bar": "missed, with an error in a change of 31%, against a bar of 22% and 143% for predicting no change", "least_change_taken_as_resolved": "37%"}, "dielectric constant κ": {"bar": "missed, with an error in a change of 23%, against a bar of 15% and 40% for predicting no change", "least_change_taken_as_resolved": "27%"}, "mean bond length": {"bar": "missed, with an error in a change of 2.7% among films, against a bar of 2% and 22% for predicting no change", "least_change_taken_as_resolved": "4%"}, "mean coordination number": {"bar": "missed, with an error in a change of 13% (15% among films), against a bar of 10% and 69% for predicting no change", "least_change_taken_as_resolved": "17%"}}, "failed": {"refractive index": "an error in a change of 76%, against a bar of 3.5% and 18% for predicting no change"}}, "atoms_in_the_cell": {"H": 52, "Si": 85}, "density_g_per_cm3": 1.868, "youngs_modulus_gpa": 57.11, "mean_coordination": 3.953, "mean_bond_length_angstrom": 2.346, "formation_energy_ev_per_atom": 0.184, "pressure_gpa": 0.8, "bulk_modulus_gpa": 38.554, "shear_modulus_gpa": 22.787, "hse06_gap_between_levels_at_gamma_ev": 0.389, "failures": ["It gave no response to a field. Its gap in r²SCAN is under 0.25 eV, which is too narrow for a finite field."], "structure_from_the_learned_potential": {"cubic_cell_side_angstrom": 12.944, "positions_angstrom": {"H": [[7.267, 3.176, 5.136], [1.88, 9.31, 6.753], [8.274, 2.593, 0.536], [10.094, 5.861, 11.011], [11.937, 9.568, 5.663], [1.322, 3.372, 2.106], [2.612, 12.827, 1.115], [9.354, 0.585, 8.494], [9.815, 11.413, 3.5], [7.659, 9.893, 6.331], [4.655, 3.869, 2.573], [5.417, 0.014, 5.442], [6.442, 1.562, 12.335], [9.015, 7.841, 9.328], [9.253, 12.601, 1.898], [8.508, 2.811, 8.231], [8.585, 4.735, 10.039], [8.834, 5.999, 7.208], [8.143, 7.662, 6.47], [6.21, 8.926, 2.887], [10.787, 11.329, 8.923], [6.503, 11.77, 7.19], [7.586, 1.365, 9.9], [4.548, 10.283, 9.87], [2.685, 4.837, 3.43], [6.045, 12.942, 10.462], [11.255, 7.66, 10.132], [9.102, 3.92, 6.158], [2.946, 7.362, 5.392], [7.33, 3.188, 11.237], [10.166, 10.966, 5.822], [5.115, 1.17, 7.484], [9.993, 7.664, 12.311], [6.28, 3.592, 7.686], [10.346, 8.784, 7.272], [4.955, 12.483, 1.116], [1.318, 5.871, 4.499], [11.449, 5.289, 9.198], [5.948, 7.912, 6.78], [8.069, 10.064, 9.413], [10.091, 9.501, 11.056], [9.363, 12.605, 10.645], [5.613, 10.902, 11.719], [2.644, 7.048, 2.571], [5.387, 5.24, 4.742], [4.507, 0.38, 12.255], [11.108, 3.197, 8.318], [9.455, 0.956, 6.307], [11.722, 1.997, 9.941], [3.319, 2.001, 2.017], [7.332, 11.702, 4.907], [5.861, 3.632, 0.336]], "Si": [[11.148, 5.977, 2.65], [12.696, 7.789, 10.497], [12.312, 3.471, 7.499], [4.948, 4.25, 12.274], [2.635, 7.131, 12.215], [7.537, 5.082, 2.644], [3.17, 10.007, 7.043], [3.553, 11.226, 3.499], [10.53, 2.565, 10.641], [11.794, 5.283, 6.196], [1.837, 12.197, 4.813], [0.488, 1.314, 12.224], [5.001, 3.92, 8.38], [10.801, 4.512, 0.927], [10.733, 11.658, 4.637], [2.243, 9.9, 2.05], [2.111, 10.891, 11.601], [11.14, 1.333, 12.556], [9.498, 5.346, 6.051], [5.661, 9.783, 12.7], [1.497, 7.223, 5.074], [0.334, 12.922, 7.99], [5.938, 8.297, 4.225], [5.974, 7.958, 8.264], [9.673, 8.556, 4.035], [4.583, 9.982, 5.175], [11.88, 4.329, 4.067], [12.569, 1.487, 6.357], [5.008, 6.077, 9.189], [7.758, 2.974, 3.745], [4.46, 2.857, 10.407], [0.152, 11.135, 1.751], [0.775, 8.761, 3.461], [9.169, 6.283, 3.884], [1.192, 0.901, 10.007], [12.183, 10.933, 8.567], [2.127, 3.038, 10.252], [0.125, 10.089, 10.572], [5.525, 6.073, 3.506], [10.088, 2.631, 3.781], [7.775, 8.616, 9.577], [1.357, 3.539, 12.4], [3.084, 3.54, 7.135], [11.779, 9.132, 7.069], [4.343, 2.477, 2.987], [6.974, 8.094, 11.74], [6.007, 6.03, 11.253], [0.097, 7.175, 6.911], [10.565, 0.946, 5.313], [4.708, 0.545, 10.792], [8.777, 7.563, 0.22], [7.294, 1.472, 0.59], [1.074, 6.588, 8.93], [12.34, 7.818, 1.798], [11.11, 10.289, 11.805], [6.356, 1.377, 2.718], [11.225, 9.765, 1.099], [0.222, 2.745, 2.889], [3.71, 1.239, 6.986], [8.431, 12.41, 0.665], [12.503, 4.966, 12.341], [3.085, 7.241, 9.87], [1.183, 1.469, 4.606], [10.033, 12.323, 11.948], [7.895, 8.704, 5.46], [3.044, 5.028, 0.299], [2.47, 12.225, 7.322], [11.141, 2.346, 1.728], [3.234, 2.462, 5.069], [4.126, 9.164, 8.979], [9.007, 9.238, 1.912], [1.41, 12.439, 0.327], [11.066, 4.847, 10.565], [2.927, 12.303, 9.886], [3.311, 9.277, 0.022], [0.331, 7.116, 12.65], [12.926, 10.945, 4.062], [6.119, 11.684, 5.758], [5.525, 12.113, 2.455], [7.779, 4.602, 11.277], [7.109, 10.653, 1.429], [8.613, 5.227, 0.486], [1.298, 4.272, 8.514], [3.387, 5.752, 2.502], [8.838, 1.763, 9.228]]}}, "structure_relaxed_by_dft": {"cubic_cell_side_angstrom": 12.944, "positions_angstrom": {"H": [[7.247, 3.168, 5.107], [1.797, 9.374, 6.794], [8.31, 2.555, 0.504], [10.076, 5.824, 11.053], [11.826, 9.561, 5.693], [1.343, 3.37, 2.109], [2.659, 12.805, 1.095], [9.384, 0.588, 8.49], [9.891, 11.454, 3.433], [7.757, 9.886, 6.32], [4.597, 3.868, 2.45], [5.346, 12.898, 5.559], [6.429, 1.536, 12.313], [9.04, 7.857, 9.344], [9.257, 12.618, 1.877], [8.471, 2.812, 8.247], [8.577, 4.72, 9.958], [8.652, 5.811, 7.162], [8.193, 7.618, 6.491], [6.201, 8.955, 2.924], [10.77, 11.375, 8.942], [6.482, 11.647, 7.269], [7.623, 1.332, 9.952], [4.424, 10.361, 9.884], [2.691, 4.889, 3.426], [6.054, 12.907, 10.36], [11.207, 7.691, 10.131], [9.19, 3.781, 6.086], [2.943, 7.339, 5.482], [7.291, 3.215, 11.198], [10.135, 10.984, 5.785], [5.097, 1.222, 7.558], [10.041, 7.672, 12.313], [6.279, 3.642, 7.652], [10.306, 8.788, 7.394], [4.974, 12.464, 1.078], [1.332, 5.791, 4.607], [11.36, 5.314, 9.158], [6.011, 8.132, 6.823], [8.123, 10.112, 9.488], [10.083, 9.526, 11.104], [9.407, 12.572, 10.624], [5.642, 10.902, 11.704], [2.709, 7.116, 2.557], [5.395, 5.204, 4.71], [4.485, 0.381, 12.17], [11.117, 3.181, 8.349], [9.45, 0.946, 6.298], [11.729, 1.95, 9.945], [3.295, 1.913, 2.007], [7.294, 11.696, 4.952], [5.861, 3.627, 0.294]], "Si": [[11.147, 5.955, 2.637], [12.645, 7.787, 10.523], [12.302, 3.487, 7.515], [4.956, 4.275, 12.243], [2.618, 7.121, 12.182], [7.536, 5.051, 2.594], [3.135, 10.007, 7.036], [3.597, 11.193, 3.501], [10.544, 2.562, 10.636], [11.736, 5.304, 6.233], [1.835, 12.212, 4.735], [0.472, 1.324, 12.253], [5.008, 3.988, 8.347], [10.815, 4.495, 0.9], [10.757, 11.675, 4.622], [2.26, 9.85, 2.071], [2.091, 10.863, 11.603], [11.116, 1.347, 12.571], [9.436, 5.249, 6.028], [5.674, 9.782, 12.694], [1.497, 7.17, 5.137], [0.326, 12.942, 8.008], [5.987, 8.264, 4.248], [6.0, 8.064, 8.307], [9.714, 8.487, 4.03], [4.583, 9.925, 5.193], [11.873, 4.343, 4.099], [12.57, 1.507, 6.366], [5.001, 6.152, 9.141], [7.762, 2.958, 3.72], [4.495, 2.897, 10.363], [0.204, 11.117, 1.775], [0.814, 8.702, 3.5], [9.16, 6.224, 3.868], [1.124, 0.962, 10.02], [12.16, 10.956, 8.571], [2.154, 3.054, 10.236], [0.115, 10.078, 10.555], [5.546, 6.058, 3.482], [10.103, 2.642, 3.779], [7.816, 8.659, 9.629], [1.373, 3.54, 12.395], [3.06, 3.576, 7.121], [11.727, 9.141, 7.106], [4.329, 2.484, 2.923], [6.991, 8.084, 11.769], [6.015, 6.049, 11.201], [0.045, 7.195, 6.939], [10.573, 0.957, 5.315], [4.746, 0.573, 10.709], [8.818, 7.546, 0.218], [7.303, 1.454, 0.558], [1.02, 6.611, 8.955], [12.352, 7.808, 1.829], [11.133, 10.295, 11.839], [6.349, 1.382, 2.678], [11.246, 9.759, 1.134], [0.238, 2.771, 2.911], [3.721, 1.298, 6.982], [8.43, 12.383, 0.647], [12.518, 4.967, 12.308], [3.054, 7.263, 9.833], [1.199, 1.512, 4.641], [10.052, 12.324, 11.944], [7.958, 8.666, 5.476], [3.051, 5.035, 0.292], [2.484, 12.28, 7.331], [11.162, 2.341, 1.734], [3.283, 2.502, 5.05], [4.107, 9.204, 9.0], [9.026, 9.213, 1.925], [1.422, 12.453, 0.335], [11.066, 4.846, 10.546], [2.867, 12.366, 9.933], [3.327, 9.255, 0.019], [0.317, 7.125, 12.662], [12.942, 10.896, 4.106], [6.091, 11.631, 5.83], [5.539, 12.112, 2.431], [7.785, 4.616, 11.208], [7.117, 10.619, 1.441], [8.624, 5.201, 0.439], [1.29, 4.307, 8.525], [3.404, 5.789, 2.484], [8.842, 1.758, 9.229]]}}, "run_times": ["melt and quenches on learned NEPs in LAMMPS, and an anneal on PET-MAD-S 1.6, 6 runs (136 to 137 atoms): 5,197 to 5,344 s each on 4 vCPUs (AMD EPYC).", "r²SCAN+rVV10 relaxation in VASP, 6 runs (136 to 137 atoms): 430 to 752 s each on 16 vCPUs (AMD EPYC, Intel Xeon).", "r²SCAN response to a field in VASP, with no result, 2 runs: 49 to 116 s each on 16 vCPUs (AMD EPYC).", "r²SCAN+rVV10 elastic constants in VASP, 6 runs (136 to 137 atoms): 609 to 1,675 s each on 16 vCPUs (AMD EPYC).", "HSE06 levels in VASP, 4 runs (136 to 137 atoms): 72 to 143 s each on 16 vCPUs (AMD EPYC, Intel Xeon).", "r²SCAN optical spectrum in VASP, 4 runs (136 to 137 atoms): 355 to 662 s each on 16 vCPUs (AMD EPYC, Intel Xeon).", "r²SCAN response to a field in VASP, 2 runs (136 to 137 atoms): 759 to 1,070 s each on 16 vCPUs (AMD EPYC).", "r²SCAN+rVV10 force constants in VASP, 2 runs (136 to 137 atoms): 711 to 903 s each on 16 vCPUs (AMD EPYC)."]}